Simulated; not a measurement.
{"formula": "KCuS", "space_group": "Pnma", "property": "electric field gradients and quadrupole couplings", "method": {"name": "r²SCAN+rVV10", "program": "dft", "known_error": "In our tests on 74 crystals, 83 quadrupole couplings of various elements lay typically 10% from the measured ones, and within 25% four times in five, though small ones can be far off."}, "notes": ["The gradients are for atoms at rest. Vzz is the tensor's principal value of largest size. A coupling is the size of eQVzz/h, for the isotope's tabulated quadrupole moment Q (Stone, IAEA, INDC(NDS)-0833, 2021).", "The remaining notes are on the crystal's structure and ground state.", "A real form can lie above another if it is made at high pressure or temperature. DFT can also misrank two forms, as r²SCAN puts rutile above anatase, and hcp Co above bcc.", "r²SCAN+rVV10 puts Cu's and Ag's filled d levels too high, so such a compound's gap is typically 0.6 to 1.1 eV too narrow, and can close."], "values": {"sites": {"K": {"Vzz_1e21_V_per_m2": -1.37, "asymmetry": 0.2, "isotope": "39K", "quadrupole_coupling_size_MHz": 1.99, "highest_NQR_line_MHz": 1.0}, "Cu": {"Vzz_1e21_V_per_m2": -9.38, "asymmetry": 0.05, "Vzz_axis": "towards a neighbouring S", "isotope": "63Cu", "quadrupole_coupling_size_MHz": 49.9, "highest_NQR_line_MHz": 25.0}, "S": {"Vzz_1e21_V_per_m2": -5.1, "asymmetry": 0.45, "isotope": "33S", "quadrupole_coupling_size_MHz": 8.55, "highest_NQR_line_MHz": 4.42}}}, "structure": {"cell": {"a": 10.629, "b": 5.224, "c": 6.179}, "sites": [["K", "4c", 0.1556, 0.25, 0.4791], ["Cu", "4a", 0, 0, 0], ["S", "4c", 0.4114, 0.25, 0.7278]], "relaxed_in": "r²SCAN+rVV10", "starting_structure": "a calculated one from the Materials Project"}, "ground_state": {"method": "r²SCAN+rVV10", "program": "dft", "energy_above_hull_meV_per_atom": 24, "magnetic_order": "none"}, "notes_on_the_results": {"notes": ["Among the atoms of Cu, Vzz lies along 4 different directions.", "By Löwdin's projections, Cu's d orbitals hold 9.78 electrons, and dxy + dx²−y² − (dxz + dyz)/2 − dz² is +0.18, with z along the axis of Vzz. These counts move charge from anions to cations, so they compare only between sites with like neighbours, and to about 0.03 electron. A positive imbalance makes Vzz more positive, but uneven p orbitals, which aren't counted, often outweigh it.", "The remaining notes are on the crystal's structure and ground state.", "Another structure of this formula, one from Alexandria in space group Cmcm, lies 12 meV per atom below the crystal."]}, "run_times": {"this_property": ["r²SCAN+rVV10 single point with electric field gradients (12 atoms, 108 k-points): 34 s on 4 vCPUs (AMD EPYC).", "r²SCAN+rVV10 single point (12 atoms, 108 k-points): 33 s on 4 vCPUs (AMD EPYC).", "Together these used 4.5 vCPU-minutes."]}}